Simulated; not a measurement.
{"formula": "La2CoGaO6", "space_group": "R-3", "property": "magnetic ground state among collinear orders", "method": {"name": "r²SCAN+U (U = 2.3 eV on Co)", "program": "dft", "known_error": "On oxides and halides with a U in our tests, it told rightly whether a magnet has a net moment or is an antiferromagnet in 158 of 184, missed measured ordered moments by 0.3 μB on average, and gave an order to 10 of 11 that really have none. Its competing phases and elements may have used any of our builds. Put on one zero, their energies agreed within 0.13 meV per atom in nine of ten, but about one magnetic run in fifty ended in another state."}, "notes": ["In a compound of low-spin Fe, Co or Ni without moments, the gap in r²SCAN+U can be too wide as well as too narrow."], "structure": {"cell": {"a": 5.466, "c": 13.174}, "sites": [["La", "6c", 0, 0, 0.2495], ["Co", "3a", 0, 0, 0], ["Ga", "3b", 0, 0, 0.5], ["O", "18f", 0.0041, 0.4488, 0.7493]], "relaxed_in": "r²SCAN+U (U = 2.3 eV on Co)", "starting_structure": "a calculated one from the Materials Project"}, "values": {"magnetic_order": "none", "kind_of_order_is_decided_in_this_method": true, "net_moment_μB_per_formula_unit": 0.0}, "ground_state": {"method": "r²SCAN+U", "program": "dft", "energy_above_hull_meV_per_atom": 0}, "notes_on_the_results": {"notes": ["The crystal's relaxation began in space group P-1 with 40 atoms in the primitive cell, and ended within 0.03 Å of the higher symmetry of space group R-3.", "This is the lowest state found from six collinear starts. With the two compared states relaxed and with the full k-points, this state lies 269 meV per Co below parallel spins. Of the final runs with clear moments, the lowest is antiferromagnetic, with moments of up to 3.0 μB, and lies 243 meV per Co above the ground state.", "A run that starts from free atoms' orbitals, with high parallel spins, ends instead in another insulating state with moments of 3.0 μB. That lies 47 meV per atom above the lowest state that a search of the orbitals finds, with both on a starting guess that a learned potential had relaxed and DFT hadn't."]}}